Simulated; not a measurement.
{"formula": "K2BaCeSe4", "space_group": "P2/m", "property": "band gap", "method": {"name": "HSE06, without phonons or spin–orbit coupling, but for the values that name the coupling", "program": "dft", "known_error": "In our three tests on gaps that end in an empty f level, HSE06 without spin–orbit coupling lay 0 to 1.1 eV above the measured optical gap."}, "notes": ["The change that spin–orbit coupling makes to the gap is from HSE06 made self-consistent with it.", "Coordinates of k are in the reciprocal axes of the conventional cell.", "The remaining notes are on the crystal's structure and ground state.", "r²SCAN leaves the 4f electron of trivalent Ce at the Fermi level, which can make an insulator a metal. A partly filled 4f shell has several states in r²SCAN, and a calculation can end in one that is up to 0.1 eV per atom above the lowest."], "caution": "The crystal's structure or ground state is in some doubt; see the notes after the results.", "structure": {"cell": {"a": 7.85, "b": 4.445, "c": 7.919, "beta": 108.81}, "sites": [["K", "1a", 0, 0, 0], ["K", "1e", 0.5, 0.5, 0], ["Ba", "1f", 0, 0.5, 0.5], ["Ce", "1g", 0.5, 0, 0.5], ["Se", "2m", 0.2771, 0, 0.7178], ["Se", "2n", 0.2887, 0.5, 0.2897]], "relaxed_in": "r²SCAN+rVV10", "starting_structure": "a calculated one from the Alexandria database"}, "values": {"band_gap_eV": 1.59, "gap_type": "indirect", "valence_top_at": "zone-boundary point k = (0.5, 0, −0.5)", "conduction_bottom_at": "zone-boundary point k = (0.5, 0.5, 0)", "least_direct_gap_eV": 1.84, "least_direct_gap_at": "zone-boundary point k = (0.5, 0, −0.5)", "band_gap_with_spin_orbit_eV": 1.48, "conduction_bottom_with_spin_orbit_at": "zone-boundary point k = (0, 0.5, 0)", "least_direct_gap_with_spin_orbit_eV": 1.64}, "ground_state": {"method": "r²SCAN+rVV10", "program": "dft", "energy_above_hull_meV_per_atom": 32, "band_gap_eV": 0.81, "magnetic_order": "none"}, "notes_on_the_results": {"notes": ["The remaining notes are on the crystal's structure and ground state.", "Its Ce comes out tetravalent, with no moment, which is doubtful in a compound without N, O, F or Cl: in our tests Ce was trivalent in all 30 such compounds that had a gap and a measured structure, though most of their formulas ask for that. So the real crystal, if it exists, may have moments on Ce, and then a narrower gap or none, whatever the method's usual error."]}, "run_times": {"this_property": ["HSE06 single point with band energies, 2 runs (8 atoms): 47 s (16 k-points, bands at 3 k-points) and 4.0 min (54 k-points, bands at 9 k-points) on 16 vCPUs.", "r²SCAN+SOC single point with band energies (8 atoms, 54 k-points, with a search for the band edges over many further k-points): 16 s on 16 vCPUs (Intel Xeon).", "HSE06+SOC single point (8 atoms, 16 k-points): 2.7 min on 16 vCPUs (AMD EPYC).", "r²SCAN single point, 2 runs (8 atoms): 12 s (36 k-points) and 23 s (144 k-points) on 4 vCPUs (Intel Xeon).", "r²SCAN single point with band energies (8 atoms, 100 k-points, bands at 163 k-points): 16 s on 16 vCPUs (Intel Xeon).", "r²SCAN single point with band energies, 2 runs (8 atoms, 100 k-points): 27 s (bands at 33 k-points) and 28 s (bands at 22 k-points) on 4 vCPUs (Intel Xeon).", "Together these used 2.2 vCPU-hours."]}}